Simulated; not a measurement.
{"formula": "MgAl2O4", "space_group": "P3m1", "property": "surface energy and band edges", "of": {"face": "(1 1 -2 0)", "termination": "half a plane of AlO2, with MgAlO2 at 1.34 Å beneath it as cut"}, "method": {"name": "r²SCAN on a slab, with HSE06 for the band edges that are marked so", "program": "dft", "known_error": "In our tests on ten faces, ionisation energies were on average 0.4 eV off in HSE06 and 0.8 in r²SCAN, and up to 1.1 and 1.7 too low (MgO), and seven faces' affinities 0.3 and 0.4 eV off on average, and up to 0.9 and 1.2; the surface energy is untested."}, "notes": ["The band edges are the crystal's own, and leave out the face's states in the gap.", "The cut leaves half of one plane on each side, and a face that ends in a whole plane can have very different values.", "The cut breaks 13.0 Al–O (1.90 to 2.04 Å) and 8.7 Mg–O (1.91 to 2.09 Å) bonds per nm², for the two new faces together.", "The slab is bare and stoichiometric. A learned potential (PET-OMat) chose its cut and starting positions, from which r²SCAN relaxed it, with its middle held. A reconstruction may have been missed.", "The remaining notes are on the crystal's structure and ground state.", "The gap in r²SCAN is typically 20 to 30% too narrow, by our tests."], "caution": "Some of these results are doubtful; see the notes after them.", "values": {"surface_energy_J_per_m2": 2.21, "ionisation_energy_eV": 6.66, "electron_affinity_eV": 0.98, "ionisation_energy_hse06_eV": 7.4, "electron_affinity_hse06_eV": 0.73, "gap_at_face_eV": 3.35, "filled_surface_states_above_valence_top_eV": 0.72, "empty_surface_states_below_conduction_bottom_eV": 1.61, "tensile_surface_stress_averaged_over_directions_N_per_m": 0.9, "outer_atoms_move_out_from_slab_middle_A": {"O": {"least": -1.56, "greatest": 0.1}, "Al": {"least": -0.41, "greatest": -0.06}}}, "measured": ["Measured on MgAl2O4 (spinel, Fd-3m): mean surface energy 1.8 J/m² (surface enthalpy, average over faces, derived indirectly, oxide melt solution calorimetry)."], "structure": {"cell": {"a": 5.713, "c": 14.005}, "sites": [["Mg", "1a", 0, 0, 0], ["Mg", "1a", 0, 0, 0.2491], ["Mg", "1a", 0, 0, 0.6223], ["Mg", "1b", "1/3", "2/3", 0.3379], ["Mg", "1b", "1/3", "2/3", 0.58], ["Mg", "1c", "2/3", "1/3", 0.9178], ["Al", "1b", "1/3", "2/3", 0.9611], ["Al", "1c", "2/3", "1/3", 0.2931], ["Al", "1c", "2/3", "1/3", 0.6696], ["Al", "3d", 0.1689, 0.8311, 0.7933], ["Al", "3d", 0.5002, 0.4998, 0.1267], ["Al", "3d", 0.8361, 0.1639, 0.458], ["O", "1a", 0, 0, 0.3857], ["O", "1a", 0, 0, 0.8584], ["O", "1b", "1/3", "2/3", 0.1967], ["O", "1b", "1/3", "2/3", 0.7219], ["O", "1c", "2/3", "1/3", 0.0558], ["O", "1c", "2/3", "1/3", 0.5405], ["O", "3d", 0.1539, 0.8461, 0.5301], ["O", "3d", 0.1845, 0.8155, 0.0472], ["O", "3d", 0.481, 0.519, 0.8726], ["O", "3d", 0.5206, 0.4794, 0.3808], ["O", "3d", 0.815, 0.185, 0.2042], ["O", "3d", 0.8369, 0.1631, 0.7171]], "relaxed_in": "r²SCAN", "starting_structure": "a calculated one from the Materials Project", "slab": {"atoms": 252, "thickness_A": 17.1, "surface_cell": {"a": 9.9, "b": 14.01, "gamma": 90.0}}}, "ground_state": {"method": "r²SCAN", "program": "dft", "energy_above_hull_meV_per_atom": 9, "magnetic_order": "none"}, "notes_on_the_results": {"notes": ["Relaxing forms new Al–O bonds of 1.81 Å in place of severed ones.", "It moves O atoms by up to 2.8 Å, so the values are of a face that has rearranged, and may no longer end as it was cut.", "Another cut of this face gives 2.14 J/m².", "The remaining notes are on the crystal's structure and ground state.", "The crystal lies 9 meV per atom above another structure of this formula, a measured one (COD 9005807) in space group Fd-3m."]}, "run_times": {"this_property": ["The learned potential PET-OMat, first guess at the structure, which DFT may not use (42 atoms): 16 s on 4 vCPUs (AMD EPYC).", "The learned potential PET-OMat, screening and relaxations of candidate slabs, 9 runs: from 9 s (at most 128 atoms) to 9.8 min (at most 200 atoms, 6 faces) on 16 vCPUs, summing to 42 min.", "r²SCAN single point, 26 runs: from 17 s (168 atoms, 2 k-points, cell with vacuum) to 22 min (210 atoms, 40 k-points, cell with vacuum) on 16 vCPUs, summing to 2.1 h.", "r²SCAN single point, 6 runs (42 atoms): from 28 s (32 k-points) to 2.0 min (48 k-points) on 4 vCPUs (Intel Xeon), summing to 7.4 min.", "r²SCAN relaxation in a fixed cell, 7 runs (cell with vacuum): from 84 s (168 atoms, 4 k-points, 6 steps) to 14 min (210 atoms, 21 k-points, 6 steps) on 16 vCPUs (Intel Xeon), summing to 34 min.", "HSE06 single point with band energies (42 atoms, 36 k-points, bands at 1 k-point): 25 s on 16 vCPUs (AMD EPYC).", "r²SCAN single point with band energies (42 atoms, 36 k-points, bands at 1 k-point): 27 s on 4 vCPUs (Intel Xeon).", "r²SCAN single point with band energies, 2 runs (252 atoms, 6 k-points, bands at 14 k-points, cell with vacuum): 3.4 min each on 16 vCPUs (AMD EPYC).", "HSE06 single point, 3 runs (cell with vacuum): from 87 s (168 atoms, 2 k-points) to 7.5 min (126 atoms, 8 k-points) on 16 vCPUs, summing to 16 min.", "Together these used 60 vCPU-hours.", "These runs were for 8 cuts of its faces together."]}}